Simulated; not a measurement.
{"material": "amorphous Mg₀.₆Sc₀.₄O₁.₂ on monolayer MoTe₂", "family": "amorphous insulators on monolayer channels", "design": {"channel": "MoTe2", "host": "Mg", "guest": "Sc", "share": 0.4, "nitrogen": 0}, "what": "one periodic stack of amorphous Mg₀.₆Sc₀.₄O₁.₂ and monolayer MoTe₂, with two interfaces", "formula": "Mg45Mo12Sc30H8O94Te24", "method": "A stack is periodic, with one perfect trigonal prismatic sheet of 12 formula units between the two faces of a film of the insulator. The film was melted and quenched alone by the learned potential PET-MAD, with every mass set to 25 u, and four hydrogens on each face, which extra anions balance (two H₂O in an oxide). Restraints kept it within 21 Å, the anions apart, and each hydrogen on an anion near its face. That potential, with D3's dispersion, laid the sheet on the film and set the stack's height. Then r²SCAN+rVV10 relaxed its atoms for up to about eight steps at Γ, and r²SCAN at one other k-point lined up the sheet and the film's middle by the potentials at their atoms. The insulator's edges are medians over 6 cells of the glass alone, which PET-MAD quenched and r²SCAN relaxed. They are from PBE0 with 1/ε∞ of exact exchange, in one snapshot of PET-MAD's zero-point and 300 K vibrations. The sheet is cut from the 2H crystal, as r²SCAN+rVV10 relaxes that. Its edges are the free sheet's in HSE06, each moved as spin–orbit coupling moves r²SCAN's. The code is our DFT code, but for the crystal, the spin–orbit shifts and the glass's ε∞, which are VASP's.", "check_against_measurements": {"summary": "This method failed its check, against 20 barriers for holes by photoemission on MoS₂ and WS₂ of one or more layers. A change of insulator was 1.31 eV off (root mean square), where 0.5 was allowed and predicting no change gives 1.28. The values were 1.0 eV off, and the worst, one each of TiO₂ and ZnO, 2.5 eV. Three changes of channel on silica were 0.95 eV off, against 0.57. Six conduction edges by internal photoemission were from 0.4 eV too low to 1.4 eV too high. These figures are from before hydrogen was tethered to the anions in the melt. The channel's gap, which the barrier for electrons subtracts, is unchecked, as are the density, the permittivity and the bonds.", "properties": {}}, "caveats": ["The barriers rest on the dipoles of the film's faces, which the potential and the assumed amount of hydrogen set, and the standard errors leave that out. The potential feels no long-range field, and nothing keeps a film unpolarised. So a stack's barriers are for the film's middle, between faces whose own can differ by 2 eV. An insulator that is grown on a sheet may meet it quite differently, and its screening of the sheet's gap isn't included.", "A stack has a gap if r²SCAN gives it over 0.3 eV at its one k-point. The others are averaged in, and the mean is unsound if they are the majority.", "By our own rule, a cell is partly crystallised if its cations' strongest Bragg peak is over half a perfect crystal's. Glassy ones have 0.15 to 0.4 of it, and some lie between.", "The hybrid's gaps of these glasses can miss those of real films by about 2 eV either way. Silica's is 9.9 eV against a measured 8.9 (Afanas'ev and Stesmans, 2000).", "The quick quench leaves defects in some films, such as molecules of water, or silicon with under four anions."], "this_stack": {"electron_barrier_ev": 2.75, "hole_barrier_ev": 1.748, "r2scan_gap_at_one_k_point_ev": 1.062}, "mean_of_all_stacks": {"electron_barrier_ev": 2.677, "hole_barrier_ev": 1.82, "percent_with_a_gap": 100.0}, "partly_crystallised": false, "strongest_bragg_peak_of_the_cations": 0.433, "closest_pair_across_without_hydrogen": {"atoms": "Te–O", "angstrom": 3.27}, "hydrogens_on_no_anion": 0, "oxygens_with_two_or_more_hydrogens": 0, "quench_ps": 14.7, "structure_from_learned_potential": {"lattice_angstrom": [[12.271, 0.0, 0.0], [-6.135, 10.627, 0.0], [0.0, 0.0, 25.054]], "sites_fractional": [["Mo", 0.1717, 0.6672, 0.069], ["Te", 0.833, 0.3304, 0.9982], ["Te", 0.8345, 0.3342, 0.142], ["Mo", 0.3335, 0.9996, 0.0712], ["Te", 0.0021, 0.6698, 0.9993], ["Te", 0.9999, 0.6647, 0.136], ["Mo", 0.1689, 0.1672, 0.0708], ["Te", 0.8311, 0.8321, 0.0016], ["Te", 0.8348, 0.8347, 0.143], ["Mo", 0.3335, 0.5002, 0.0706], ["Te", 0.0013, 0.1668, 0.9994], ["Te", 0.0043, 0.1712, 0.1417], ["Mo", 0.5008, 0.8333, 0.0709], ["Te", 0.1674, 0.4991, 0.9975], ["Te", 0.1681, 0.5016, 0.1424], ["Mo", 0.5006, 0.3335, 0.071], ["Te", 0.1682, 0.0014, 0.9984], ["Te", 0.1678, 0.0004, 0.1434], ["Mo", 0.6658, 0.666, 0.0718], ["Te", 0.3346, 0.3335, 0.9989], ["Te", 0.3346, 0.3345, 0.1426], ["Mo", 0.8345, 0.0022, 0.0717], ["Te", 0.5008, 0.6666, 0.9992], ["Te", 0.4988, 0.6662, 0.1432], ["Mo", 0.6672, 0.167, 0.0711], ["Te", 0.3368, 0.8356, 0.9985], ["Te", 0.3338, 0.8325, 0.1427], ["Mo", 0.8307, 0.4965, 0.0689], ["Te", 0.5003, 0.1664, 0.9995], ["Te", 0.5007, 0.1668, 0.1432], ["Mo", 0.002, 0.838, 0.0705], ["Te", 0.6655, 0.5006, 0.9989], ["Te", 0.6681, 0.4992, 0.142], ["Mo", 0.0018, 0.3356, 0.0703], ["Te", 0.6683, 0.0002, 0.9995], ["Te", 0.666, 0.0007, 0.1428], ["O", 0.8891, 0.2309, 0.3299], ["O", 0.2563, 0.5348, 0.3917], ["Mg", 0.0018, 0.1079, 0.5991], ["Mg", 0.0775, 0.973, 0.5132], ["Mg", 0.4611, 0.8914, 0.2957], ["O", 0.8584, 0.038, 0.2568], ["O", 0.6974, 0.449, 0.2823], ["O", 0.1201, 0.5333, 0.6447], ["Sc", 0.779, 0.86, 0.5254], ["O", 0.3559, 0.774, 0.6591], ["O", 0.1522, 0.8505, 0.6639], ["O", 0.3084, 0.7973, 0.5474], ["O", 0.6209, 0.787, 0.5696], ["O", 0.596, 0.0732, 0.2899], ["Sc", 0.1519, 0.861, 0.7478], ["O", 0.7712, 0.485, 0.4783], ["O", 0.9622, 0.4293, 0.4083], ["O", 0.7368, 0.6078, 0.3673], ["O", 0.9561, 0.448, 0.7887], ["Sc", 0.7715, 0.1437, 0.6772], ["O", 0.1579, 0.6362, 0.4627], ["O", 0.1069, 0.494, 0.2945], ["O", 0.0595, 0.0106, 0.6377], ["O", 0.475, 0.2316, 0.7889], ["O", 0.8922, 0.5057, 0.8826], ["Mg", 0.833, 0.2358, 0.4133], ["Mg", 0.2786, 0.8596, 0.6125], ["Sc", 0.6963, 0.0759, 0.5417], ["O", 0.9216, 0.8368, 0.5478], ["Mg", 0.2583, 0.3346, 0.7267], ["Mg", 0.8263, 0.3826, 0.5173], ["Mg", 0.0381, 0.5396, 0.5769], ["Mg", 0.9961, 0.8329, 0.6235], ["Mg", 0.5017, 0.9473, 0.6671], ["Mg", 0.5765, 0.3522, 0.7314], ["Mg", 0.5346, 0.0102, 0.4248], ["Sc", 0.8467, 0.6456, 0.303], ["O", 0.4833, 0.2266, 0.5085], ["Mg", 0.101, 0.2416, 0.8133], ["Mg", 0.3287, 0.5032, 0.8318], ["Mg", 0.3028, 0.941, 0.3693], ["O", 0.3078, 0.0148, 0.7359], ["O", 0.9109, 0.5597, 0.3487], ["O", 0.5491, 0.5619, 0.4828], ["Sc", 0.2051, 0.6885, 0.2897], ["Mg", 0.4476, 0.2265, 0.4305], ["O", 0.193, 0.1567, 0.7255], ["O", 0.1022, 0.3448, 0.7468], ["O", 0.7335, 0.4949, 0.759], ["Sc", 0.1468, 0.2084, 0.455], ["O", 0.6662, 0.7503, 0.7393], ["O", 0.2845, 0.3215, 0.8176], ["O", 0.448, 0.4076, 0.7261], ["Mg", 0.5912, 0.4323, 0.5042], ["O", 0.0377, 0.6976, 0.2609], ["Sc", 0.5714, 0.206, 0.3248], ["Sc", 0.7341, 0.0529, 0.3214], ["Sc", 0.3086, 0.7263, 0.4112], ["O", 0.2574, 0.3994, 0.6524], ["O", 0.713, 0.1796, 0.6046], ["Mg", 0.2868, 0.1384, 0.7834], ["O", 0.3757, 0.1894, 0.6308], ["Mg", 0.128, 0.8784, 0.2878], ["O", 0.989, 0.2237, 0.4456], ["O", 0.1666, 0.7018, 0.749], ["Mg", 0.9153, 0.2745, 0.7691], ["Mg", 0.7803, 0.539, 0.836], ["O", 0.6977, 0.5809, 0.5626], ["O", 0.2969, 0.8904, 0.2857], ["O", 0.6872, 0.8899, 0.8322], ["Mg", 0.5972, 0.832, 0.3964], ["O", 0.1591, 0.966, 0.8247], ["O", 0.0531, 0.7114, 0.5711], ["Mg", 0.3442, 0.7588, 0.7362], ["O", 0.4845, 0.9182, 0.7548], ["Sc", 0.1093, 0.4542, 0.4511], ["O", 0.4498, 0.0126, 0.6041], ["O", 0.3727, 0.7057, 0.2817], ["O", 0.8511, 0.0469, 0.5429], ["O", 0.5135, 0.61, 0.6531], ["O", 0.7117, 0.0427, 0.4038], ["O", 0.4381, 0.7127, 0.4602], ["O", 0.779, 0.2165, 0.4929], ["O", 0.6585, 0.9374, 0.6731], ["Sc", 0.556, 0.1936, 0.6276], ["Mg", 0.4806, 0.0811, 0.7597], ["O", 0.6431, 0.8624, 0.3152], ["Sc", 0.2778, 0.2007, 0.3356], ["O", 0.6113, 0.3807, 0.6534], ["Mg", 0.4725, 0.3847, 0.8212], ["O", 0.9757, 0.0644, 0.7905], ["O", 0.3145, 0.8991, 0.4488], ["O", 0.1758, 0.506, 0.8456], ["Sc", 0.7618, 0.5391, 0.6283], ["O", 0.9038, 0.0098, 0.3518], ["O", 0.2358, 0.983, 0.5378], ["O", 0.3359, 0.5945, 0.7504], ["O", 0.7706, 0.1018, 0.7649], ["Sc", 0.5505, 0.467, 0.3296], ["Mg", 0.8694, 0.0265, 0.4259], ["Sc", 0.4943, 0.5863, 0.7352], ["O", 0.1876, 0.0102, 0.344], ["O", 0.0052, 0.4248, 0.5191], ["Mg", 0.53, 0.5839, 0.5624], ["O", 0.2353, 0.3989, 0.4814], ["O", 0.5353, 0.6444, 0.3799], ["O", 0.4583, 0.8687, 0.375], ["O", 0.4136, 0.3853, 0.5665], ["Mg", 0.8088, 0.8723, 0.2966], ["O", 0.5075, 0.5687, 0.8186], ["O", 0.9894, 0.8648, 0.7419], ["O", 0.6913, 0.6817, 0.2711], ["O", 0.5884, 0.1407, 0.6967], ["Sc", 0.2488, 0.3898, 0.5627], ["O", 0.4168, 0.4884, 0.3004], ["O", 0.7415, 0.8405, 0.4482], ["Mg", 0.0164, 0.945, 0.3738], ["Sc", 0.4034, 0.5409, 0.4366], ["Mg", 0.9909, 0.4237, 0.8642], ["Sc", 0.0568, 0.341, 0.6617], ["O", 0.6146, 0.4383, 0.8705], ["Sc", 0.9404, 0.4127, 0.3284], ["O", 0.9537, 0.2484, 0.847], ["O", 0.5654, 0.3962, 0.4059], ["O", 0.8853, 0.325, 0.6953], ["O", 0.9487, 0.832, 0.3095], ["Mg", 0.0317, 0.6327, 0.408], ["Mg", 0.6701, 0.725, 0.8251], ["Mg", 0.4355, 0.3787, 0.6451], ["Mg", 0.2446, 0.4569, 0.3167], ["Mg", 0.0113, 0.0489, 0.7121], ["Mg", 0.951, 0.2443, 0.5209], ["Mg", 0.8616, 0.4578, 0.729], ["Sc", 0.8483, 0.0578, 0.8405], ["O", 0.3586, 0.5846, 0.566], ["O", 0.1787, 0.7384, 0.3632], ["Sc", 0.1394, 0.5252, 0.772], ["O", 0.162, 0.1667, 0.5335], ["O", 0.0597, 0.2876, 0.5849], ["Sc", 0.6476, 0.9208, 0.7585], ["O", 0.855, 0.4904, 0.5791], ["O", 0.9318, 0.9746, 0.8846], ["O", 0.9991, 0.7343, 0.4622], ["Mg", 0.5126, 0.6773, 0.3022], ["O", 0.5431, 0.964, 0.5024], ["O", 0.1687, 0.2676, 0.3154], ["Mg", 0.9939, 0.1625, 0.3075], ["O", 0.4665, 0.1059, 0.3868], ["Mg", 0.317, 0.595, 0.6424], ["Mg", 0.6708, 0.6608, 0.4254], ["Mg", 0.0921, 0.6668, 0.6729], ["Sc", 0.8858, 0.651, 0.5255], ["Sc", 0.4452, 0.7645, 0.5337], ["O", 0.7275, 0.2964, 0.3687], ["O", 0.8056, 0.7332, 0.6545], ["Sc", 0.1699, 0.7883, 0.4997], ["Sc", 0.6675, 0.7786, 0.6512], ["Sc", 0.7522, 0.4583, 0.3992], ["Sc", 0.8308, 0.6972, 0.7339], ["Mg", 0.9698, 0.9051, 0.8194], ["O", 0.0283, 0.0155, 0.4462], ["Mg", 0.4009, 0.9879, 0.5222], ["O", 0.9363, 0.1407, 0.669], ["O", 0.8252, 0.7174, 0.8192], ["O", 0.9149, 0.6098, 0.6874], ["O", 0.4536, 0.2742, 0.3093], ["Sc", 0.3314, 0.1823, 0.5538], ["O", 0.2959, 0.2349, 0.414], ["Mg", 0.2292, 0.0611, 0.6703], ["H", 0.8387, 0.0485, 0.2208], ["H", 0.0286, 0.683, 0.2228], ["H", 0.6754, 0.6637, 0.2336], ["H", 0.6639, 0.4263, 0.2466], ["H", 0.8913, 0.534, 0.9183], ["H", 0.6161, 0.3722, 0.8904], ["H", 0.893, 0.9236, 0.9157], ["H", 0.184, 0.9556, 0.8599]]}, "structure_after_r2scan": {"lattice_angstrom": [[12.271, 0.0, 0.0], [-6.135, 10.627, 0.0], [0.0, 0.0, 25.054]], "sites_fractional": [["Mo", 0.1003, 0.6357, 0.0708], ["Te", 0.7473, 0.3015, 0.9954], ["Te", 0.7508, 0.302, 0.1465], ["Mo", 0.236, 0.9528, 0.0725], ["Te", 0.9156, 0.6362, 0.0074], ["Te", 0.9147, 0.6348, 0.1349], ["Mo", 0.1011, 0.1362, 0.0704], ["Te", 0.7486, 0.7999, 0.9966], ["Te", 0.7513, 0.8056, 0.145], ["Mo", 0.2336, 0.4518, 0.0709], ["Te", 0.9179, 0.1376, 0.004], ["Te", 0.9182, 0.1397, 0.1323], ["Mo", 0.4183, 0.8168, 0.0709], ["Te", 0.0845, 0.47, 0.9956], ["Te", 0.0828, 0.4687, 0.1459], ["Mo", 0.4156, 0.3171, 0.0722], ["Te", 0.0872, 0.9688, 0.9965], ["Te", 0.0847, 0.9701, 0.1467], ["Mo", 0.5986, 0.6347, 0.0718], ["Te", 0.2514, 0.3021, 0.9958], ["Te", 0.2487, 0.3018, 0.1469], ["Mo", 0.7348, 0.9545, 0.0697], ["Te", 0.4171, 0.6341, 0.0058], ["Te", 0.4161, 0.6339, 0.1374], ["Mo", 0.5998, 0.1356, 0.0716], ["Te", 0.2517, 0.8032, 0.9964], ["Te", 0.2534, 0.801, 0.1462], ["Mo", 0.7318, 0.4512, 0.0713], ["Te", 0.4171, 0.1356, 0.0069], ["Te", 0.418, 0.1356, 0.1383], ["Mo", 0.9181, 0.8203, 0.0711], ["Te", 0.581, 0.4677, 0.997], ["Te", 0.5816, 0.4679, 0.1468], ["Mo", 0.9163, 0.3211, 0.0696], ["Te", 0.5834, 0.9698, 0.9957], ["Te", 0.5848, 0.9683, 0.1462], ["O", 0.9135, 0.2368, 0.3294], ["O", 0.2722, 0.5409, 0.3909], ["Mg", 0.0141, 0.1144, 0.601], ["Mg", 0.0964, 0.9865, 0.5159], ["Mg", 0.481, 0.9018, 0.2961], ["O", 0.8811, 0.0414, 0.258], ["O", 0.7253, 0.4592, 0.2756], ["O", 0.1346, 0.5388, 0.6454], ["Sc", 0.7944, 0.8648, 0.5262], ["O", 0.3734, 0.7806, 0.6591], ["O", 0.1681, 0.857, 0.6638], ["O", 0.3207, 0.8035, 0.5477], ["O", 0.6347, 0.7924, 0.57], ["O", 0.6147, 0.0852, 0.292], ["Sc", 0.1677, 0.868, 0.7473], ["O", 0.7767, 0.4852, 0.4772], ["O", 0.982, 0.4362, 0.4074], ["O", 0.7486, 0.6075, 0.3653], ["O", 0.9716, 0.4557, 0.7894], ["Sc", 0.7877, 0.1504, 0.6778], ["O", 0.1747, 0.6432, 0.4622], ["O", 0.1251, 0.5012, 0.2922], ["O", 0.0759, 0.0178, 0.6375], ["O", 0.4916, 0.2378, 0.7897], ["O", 0.9099, 0.5115, 0.8846], ["Mg", 0.8543, 0.2428, 0.4125], ["Mg", 0.2971, 0.8692, 0.613], ["Sc", 0.7112, 0.0815, 0.5416], ["O", 0.9388, 0.844, 0.5471], ["Mg", 0.2746, 0.3411, 0.7278], ["Mg", 0.8405, 0.3881, 0.5153], ["Mg", 0.0489, 0.5429, 0.5774], ["Mg", 0.0131, 0.8399, 0.6223], ["Mg", 0.519, 0.9542, 0.6674], ["Mg", 0.5929, 0.358, 0.7316], ["Mg", 0.5569, 0.0217, 0.4245], ["Sc", 0.8649, 0.6501, 0.3019], ["O", 0.5033, 0.2377, 0.5089], ["Mg", 0.1183, 0.2509, 0.8147], ["Mg", 0.3463, 0.5126, 0.8322], ["Mg", 0.322, 0.9482, 0.3692], ["O", 0.3243, 0.0215, 0.7357], ["O", 0.9295, 0.5655, 0.3471], ["O", 0.5633, 0.556, 0.4793], ["Sc", 0.224, 0.6955, 0.2878], ["Mg", 0.4667, 0.2369, 0.4311], ["O", 0.209, 0.1632, 0.7265], ["O", 0.1186, 0.3525, 0.7481], ["O", 0.7492, 0.5021, 0.7595], ["Sc", 0.1687, 0.2187, 0.4544], ["O", 0.6827, 0.7569, 0.7399], ["O", 0.3019, 0.3307, 0.8186], ["O", 0.4651, 0.4145, 0.7272], ["Mg", 0.6073, 0.4377, 0.5128], ["O", 0.0584, 0.7065, 0.256], ["Sc", 0.5878, 0.2194, 0.3275], ["Sc", 0.7532, 0.0639, 0.3205], ["Sc", 0.3261, 0.7334, 0.4113], ["O", 0.2733, 0.4048, 0.6534], ["O", 0.7306, 0.1849, 0.6052], ["Mg", 0.3034, 0.1446, 0.7838], ["O", 0.3949, 0.1979, 0.632], ["Mg", 0.1461, 0.8829, 0.2888], ["O", 0.008, 0.2306, 0.446], ["O", 0.183, 0.7091, 0.7492], ["Mg", 0.9315, 0.2818, 0.77], ["Mg", 0.7991, 0.5454, 0.8364], ["O", 0.7136, 0.5927, 0.5631], ["O", 0.3153, 0.8977, 0.2846], ["O", 0.7037, 0.8968, 0.8331], ["Mg", 0.619, 0.8449, 0.3959], ["O", 0.1757, 0.9723, 0.8251], ["O", 0.0632, 0.7146, 0.5707], ["Mg", 0.3606, 0.7652, 0.7361], ["O", 0.5002, 0.9246, 0.7555], ["Sc", 0.1272, 0.4616, 0.4516], ["O", 0.4688, 0.021, 0.6039], ["O", 0.3928, 0.7162, 0.2801], ["O", 0.8662, 0.0521, 0.5434], ["O", 0.527, 0.616, 0.6546], ["O", 0.7317, 0.0499, 0.4033], ["O", 0.4476, 0.7137, 0.4628], ["O", 0.7939, 0.2209, 0.4921], ["O", 0.6757, 0.9443, 0.6744], ["Sc", 0.5757, 0.2021, 0.6282], ["Mg", 0.4967, 0.0874, 0.76], ["O", 0.6613, 0.8726, 0.3145], ["Sc", 0.3016, 0.2094, 0.3333], ["O", 0.6293, 0.3893, 0.6536], ["Mg", 0.4901, 0.3925, 0.8214], ["O", 0.9947, 0.0721, 0.7928], ["O", 0.3258, 0.9036, 0.4489], ["O", 0.1931, 0.5144, 0.8468], ["Sc", 0.7791, 0.5484, 0.6284], ["O", 0.9231, 0.0124, 0.354], ["O", 0.2529, 0.9914, 0.5394], ["O", 0.352, 0.601, 0.7518], ["O", 0.7874, 0.1081, 0.7668], ["Sc", 0.5714, 0.4679, 0.3188], ["Mg", 0.8898, 0.0336, 0.4274], ["Sc", 0.5107, 0.593, 0.7363], ["O", 0.2073, 0.0188, 0.3434], ["O", 0.0194, 0.4308, 0.519], ["Mg", 0.5442, 0.5915, 0.5606], ["O", 0.2538, 0.4075, 0.4818], ["O", 0.5527, 0.661, 0.3815], ["O", 0.476, 0.8781, 0.376], ["O", 0.4348, 0.3945, 0.5672], ["Mg", 0.8256, 0.8771, 0.2992], ["O", 0.5252, 0.5764, 0.8198], ["O", 0.0051, 0.8726, 0.7427], ["O", 0.704, 0.6825, 0.2732], ["O", 0.6067, 0.1488, 0.6976], ["Sc", 0.2651, 0.3941, 0.5627], ["O", 0.4337, 0.4956, 0.3009], ["O", 0.7597, 0.8465, 0.4493], ["Mg", 0.0376, 0.9508, 0.3754], ["Sc", 0.4191, 0.5472, 0.4351], ["Mg", 0.0087, 0.4314, 0.865], ["Sc", 0.0741, 0.3481, 0.6623], ["O", 0.6329, 0.442, 0.8708], ["Sc", 0.9577, 0.4168, 0.3274], ["O", 0.9695, 0.2554, 0.8486], ["O", 0.5834, 0.3767, 0.3864], ["O", 0.9019, 0.3319, 0.6961], ["O", 0.9669, 0.8354, 0.3106], ["Mg", 0.0503, 0.6373, 0.4062], ["Mg", 0.6874, 0.7324, 0.8253], ["Mg", 0.4532, 0.3884, 0.6458], ["Mg", 0.2594, 0.4604, 0.3163], ["Mg", 0.0279, 0.0551, 0.7134], ["Mg", 0.9669, 0.2506, 0.5211], ["Mg", 0.8773, 0.4645, 0.729], ["Sc", 0.8643, 0.0646, 0.8407], ["O", 0.3742, 0.5897, 0.5667], ["O", 0.1968, 0.7452, 0.3614], ["Sc", 0.1553, 0.5329, 0.7729], ["O", 0.1862, 0.1808, 0.5338], ["O", 0.0753, 0.2939, 0.5855], ["Sc", 0.6633, 0.9275, 0.7593], ["O", 0.8644, 0.4928, 0.5781], ["O", 0.9376, 0.9719, 0.8873], ["O", 0.0095, 0.732, 0.4607], ["Mg", 0.5285, 0.6849, 0.3044], ["O", 0.5584, 0.9689, 0.5019], ["O", 0.1885, 0.2717, 0.3139], ["Mg", 0.0139, 0.1633, 0.3097], ["O", 0.4821, 0.1129, 0.388], ["Mg", 0.3334, 0.6002, 0.6427], ["Mg", 0.6871, 0.6664, 0.4237], ["Mg", 0.1077, 0.6735, 0.6728], ["Sc", 0.899, 0.6563, 0.5242], ["Sc", 0.4579, 0.7701, 0.5353], ["O", 0.7556, 0.3045, 0.3653], ["O", 0.821, 0.741, 0.655], ["Sc", 0.1823, 0.7928, 0.4991], ["Sc", 0.6812, 0.7838, 0.6515], ["Sc", 0.7697, 0.4624, 0.397], ["Sc", 0.8465, 0.705, 0.7342], ["Mg", 0.9866, 0.9118, 0.8211], ["O", 0.0514, 0.0255, 0.4473], ["Mg", 0.4144, 0.9911, 0.5212], ["O", 0.9532, 0.1474, 0.671], ["O", 0.8422, 0.724, 0.82], ["O", 0.9309, 0.6175, 0.6877], ["O", 0.4679, 0.275, 0.2963], ["Sc", 0.3508, 0.1893, 0.5549], ["O", 0.319, 0.2501, 0.4123], ["Mg", 0.2461, 0.0703, 0.6705], ["H", 0.8705, 0.061, 0.2219], ["H", 0.039, 0.689, 0.2187], ["H", 0.6894, 0.6706, 0.2353], ["H", 0.7028, 0.4221, 0.2406], ["H", 0.9156, 0.5505, 0.9187], ["H", 0.6338, 0.3709, 0.8865], ["H", 0.879, 0.9091, 0.9116], ["H", 0.2063, 0.9608, 0.8588]]}, "definitions": "The barrier for holes is the channel's valence edge less the insulator's, and that for electrons is the insulator's conduction edge less the channel's. By our own rule, the glass's valence edge passes over one filled level for every 20 anions, which in oxides usually puts it 0.2 to 0.7 eV under the highest, and with nitrogen can put it further. Its conduction edge passes over up to as many empty levels that are spread over fewer than ten atoms.", "run_times": ["r²SCAN and HSE06 on the channel in our DFT code, 2 runs (3 to 12 atoms): 17 to 235 s each on 16 vCPUs (AMD EPYC, Intel Xeon).", "melt, quench and vibrations of the glass with PET-MAD, 6 runs (121 atoms): 1,260 to 1,463 s each on 4 vCPUs (Intel Xeon).", "r²SCAN relaxation of the glass in our DFT code, 6 runs (121 atoms): 121 to 938 s each on 16 vCPUs (AMD EPYC).", "levels of the glass in our DFT code, once with HSE06 and twice with dielectric-dependent PBE0, 6 runs (121 atoms): 305 to 726 s each on 16 vCPUs (AMD EPYC, Intel Xeon).", "melt and quench of the film with PET-MAD, 16 runs (177 atoms): 2,925 to 3,679 s each on 4 vCPUs (AMD EPYC).", "relaxation of the sheet on the film with PET-MAD and D3, 16 runs (213 atoms): 441 to 1,087 s each on 4 vCPUs (AMD EPYC, Intel Xeon).", "r²SCAN+rVV10 relaxation of the stack in our DFT code, 16 runs (213 atoms): 95 to 365 s each on 16 vCPUs (AMD EPYC, Intel Xeon)."]}